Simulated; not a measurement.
{"formula": "Mn4Nb2O9", "space_group": "P-3c1", "property": "the electronic and static permittivities, Born charges and optical vibrations at Γ", "method": {"name": "the dielectric response, starting from the crystal as relaxed in r²SCAN+rVV10", "program": "our DFT code", "run_in": "r²SCAN+rVV10, with HSE06's ε∞", "as_run": ["Our DFT code calculated the vibrations at Γ and the Born charges in r²SCAN+rVV10, from the forces and the Berry phases with atoms moved, for the relaxed crystal, in its magnetic order. Perturbation theory here doesn't take that functional with spin, so the electronic permittivity is HSE06's, on the same structure. In our tests HSE06's electronic permittivity was 5% below the measured one in MnO, and 7 to 25% below PBEsol+U's in four oxides."], "by_quantity": ["birefringence: HSE06, on the structure from r²SCAN+rVV10, of the electrons alone, at long wavelengths; in size", "electronic permittivity: HSE06, on the structure from r²SCAN+rVV10", "refractive index: HSE06, on the structure from r²SCAN+rVV10, of the electrons alone, at long wavelengths"], "in_general": "Perturbation theory gives the electronic permittivity and, except in most magnets, the Born charges. Where it can't take the ground state's functional, another stands in. Harmonic vibrations give the ions' part. Against measurements, r²SCAN's electronic permittivity was typically 5% off (HSE06's 2%), at worst 31% high or 66% low, and the top frequency 3%. Across 120 crystals, r²SCAN's static permittivity was typically 4% off below 20, and 21% above. Our DFT code gives the electrons' response and force constants. A repeat uses VASP. Our own scripts take slopes where runs give only forces or Berry phases, impose symmetry and sum rules, find the modes, and apply Gonze and Lee's formulas."}, "notes": ["Our DFT code calculated the vibrations at Γ and the Born charges in r²SCAN+rVV10, from the forces and the Berry phases with atoms moved, for the relaxed crystal, in its magnetic order. Perturbation theory here doesn't take that functional with spin, so the electronic permittivity is HSE06's, on the same structure. In our tests HSE06's electronic permittivity was 5% below the measured one in MnO, and 7 to 25% below PBEsol+U's in four oxides."], "values": {"electronic_permittivity": "4.78 (in HSE06, on the structure from r²SCAN+rVV10)", "static_permittivity": 18.2, "refractive_index": "2.187 (in HSE06, on the structure from r²SCAN+rVV10)", "birefringence": "0.08 (in HSE06, on the structure from r²SCAN+rVV10)", "lowest_optical_vibration_at_Γ_in_cm⁻¹": "68 (in r²SCAN+rVV10)", "highest_vibration_at_Γ_without_the_longitudinal_shift_in_cm⁻¹": "733 (in r²SCAN+rVV10)", "highest_vibration_at_Γ_with_the_longitudinal_shift_in_cm⁻¹": 752}, "structure": {"cell": {"a": 5.271, "c": 14.228}, "sites": [["Mn", "4d", "1/3", "2/3", 0.0175], ["Mn", "4d", "1/3", "2/3", 0.3021], ["Nb", "4c", 0, 0, 0.1419], ["O", "6f", 0.2809, 0, 0.25], ["O", "12g", 0.0256, 0.3391, 0.9148]], "relaxed_in": "r²SCAN+rVV10", "starting_structure": "a measured one from the Crystallography Open Database"}, "notes_on_the_results": {"notes": ["Electronic permittivity ε∞, with the ions held: 4.90 in the plane of a and b and 4.55 along c, with a mean of 4.78. Well below the gap and above the vibrations, the mean gives a refractive index of 2.187, and the birefringence is 0.080, with the lower index for a field along c.", "Born charges in e, as means over directions: Mn1 +2.71, Mn2 +2.40 (principal values +1.85, +2.68 and +2.68), Nb +5.87, O1 −2.49 (principal values −3.13, −2.70 and −1.63), O2 −2.42 (principal values −4.04, −1.82 and −1.39).", "Static permittivity, with the ions free and the cell held: 17.2 in the plane of a and b and 20.3 along c, with a mean of 18.2. Of the 13.4 that the ions add to the mean, 2.59 comes from the vibration at 257 cm⁻¹ (kinetic energy 73% O and 25% Nb), 2.48 from that at 238 cm⁻¹ (60% O and 39% Mn) and 1.32 from that at 573 cm⁻¹ (83% O and 16% Nb). The lowest vibration that adds 0.1 or more is at 68 cm⁻¹ (42% Mn, 37% Nb and 22% O), and adds 0.23. The polar vibrations' mean frequency, weighted by what each adds and taken over inverse squares, is 225 cm⁻¹.", "Optical vibrations at Γ, without the longitudinal shift, run from 68 to 733 cm⁻¹, and number 87. The lowest one's kinetic energy is 42% Mn, 37% Nb and 22% O, and the highest one's 95% O. With the field that a long polar wave brings, the highest frequency in any direction is 752 cm⁻¹, and that vibration's kinetic energy is 78% O and 19% Nb.", "For comparison, the crystal was relaxed again and calculated wholly in PBEsol, with a U of 3.9 eV on Mn, without dispersion forces. Its volume there is 2.3% larger. That gives a mean electronic permittivity of 5.26 and a static one of 19.0, with the lowest vibration at 66 cm⁻¹."]}, "run_times": {"this_calculation": ["Our DFT code, r²SCAN+rVV10 finite-difference Γ-point phonons with their ground state (30 atoms, 50 k-points, spin-polarised): 47 min on 16 vCPUs (Intel Xeon).", "Our DFT code, r²SCAN+rVV10 single point with Berry-phase polarisation, 16 runs (30 atoms, 72 k-points, spin-polarised): 78 s to 7.2 min each on 16 vCPUs, summing to 68 min.", "Our DFT code, HSE06 single point (30 atoms, 36 k-points, spin-polarised): 1.9 min on 16 vCPUs (AMD EPYC).", "Our DFT code, HSE06 DFPT permittivity and Born charges with their ground state (30 atoms, 36 k-points, spin-polarised): 15 min on 32 vCPUs (Intel Xeon).", "Our DFT code, PBEsol+U single point (30 atoms, 36 k-points, spin-polarised): 13 s on 4 vCPUs (AMD EPYC).", "Our DFT code, PBEsol+U single point (30 atoms, 144 k-points, spin-polarised): 19 s on 16 vCPUs (AMD EPYC).", "Our DFT code, PBEsol+U relaxation (30 atoms, 36 k-points, spin-polarised, 7 steps): 19 s on 16 vCPUs (AMD EPYC).", "Our DFT code, PBEsol+U single point with band energies, 2 runs (30 atoms, 144 k-points, spin-polarised): 14 s (bands at 4 k-points) and 28 s (bands at 48 k-points) on 16 vCPUs (AMD EPYC).", "Our DFT code, PBEsol+U DFPT Γ-point phonons, permittivity and Born charges with their ground state (30 atoms, 50 k-points, 72-point k-mesh for the field's response in a reduced basis, spin-polarised): 37 min on 16 vCPUs (AMD EPYC).", "Together these used 49 vCPU-hours."]}}